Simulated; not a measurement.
{"formula": "Ti2MnCoRh2Ga2", "space_group": "P-4m2", "property": "surface energy and work function", "of": {"face": "(1 0 0)", "terminations": ["TiMnRhGa, with TiCoRhGa at 2.12 Å beneath it as cut", "TiCoRhGa, with TiMnRhGa at 2.12 Å beneath it as cut"]}, "method": {"name": "r²SCAN on a slab", "program": "dft", "known_error": "In our r²SCAN tests on four faces of Fe and Ni, work functions were 0.25 to 1.0 eV too low, and Fe's mean surface energy matched measurement; other magnets' are untested."}, "notes": ["The slab was started in the crystal's magnetic order, and no other was tried at the face.", "The surface stress is rough: in our test on one face of a metal, it went from 0.8 to 1.9 N/m with the mesh and the thickness.", "The moments are sizes, for each element's outermost atoms, however deep those lie. Each is within a sphere whose radius is about 0.4 of its atom's shortest bond, so a change in that bond at the face changes the value by that alone.", "The slab's two sides differ, so its energy and stress are their means, and any pair of numbers is in the order of the terminations.", "The slab is bare and stoichiometric. A learned potential (PET-OMat) chose its cut and starting positions, from which r²SCAN relaxed it, with its middle held. A reconstruction may have been missed, and no other thickness was tried.", "The remaining notes are on the crystal's structure and ground state.", "r²SCAN puts the magnetic metals Cr, Fe and Co too low in energy beside many of their compounds, so one that has been made can seem unstable, most of all where that element is among its competing phases.", "r²SCAN can give a metal moments that are too large, or that the real one lacks, and can choose the wrong order."], "structure": {"cell": {"a": 4.247, "c": 6.115}, "sites": [["Ti", "2g", 0, 0.5, 0.2591], ["Mn", "1a", 0, 0, 0], ["Co", "1c", 0.5, 0.5, 0.5], ["Rh", "1b", 0.5, 0.5, 0], ["Rh", "1d", 0, 0, 0.5], ["Ga", "2g", 0, 0.5, 0.7431]], "relaxed_in": "r²SCAN", "starting_structure": "a calculated one from the Open Quantum Materials Database", "slab": {"atoms": 24, "thickness_A": 12.7, "surface_cell": {"a": 4.25, "b": 6.12, "gamma": 90.0}}}, "values": {"mean_surface_energy_J_per_m2": 1.98, "work_function_eV": [4.51, 4.41], "mean_tensile_surface_stress_averaged_over_directions_N_per_m": 2.4, "outer_atoms_move_out_from_slab_middle_A": [{"Ti": -0.06, "Mn": 0.15, "Rh": -0.14, "Ga": 0.05}, {"Ti": -0.01, "Co": -0.15, "Rh": -0.18, "Ga": 0.14}], "moment_within_spheres_of_topmost_atoms_μB": [{"Mn": 3.93, "Co": 1.53}, {"Mn": 3.37, "Co": 1.42}], "their_moment_within_spheres_in_the_crystal_μB": [{"Mn": 3.48, "Co": 1.6}, {"Mn": 3.48, "Co": 1.6}]}, "ground_state": {"method": "r²SCAN", "program": "dft", "energy_above_hull_meV_per_atom": 18, "magnetic_order": "ferrimagnetic"}, "notes_on_the_results": {"notes": ["The cut breaks 15.4 Ti–Ga (3.00 Å), 7.7 Co–Rh (3.00 Å), 7.7 Mn–Rh (3.00 Å), 7.7 Rh–Ga (2.59 to 2.64 Å), 7.7 Ti–Rh (2.58 to 2.65 Å), 3.9 Co–Ga (2.59 Å), 3.9 Mn–Ga (2.64 Å), 3.9 Ti–Co (2.58 Å) and 3.9 Ti–Mn (2.65 Å) bonds per nm², for the two new faces together."]}, "run_times": {"this_property": ["The learned potential PET-OMat, first guess at the structure, which DFT may not use (8 atoms): 9 s on 4 vCPUs (Intel Xeon).", "The learned potential PET-OMat, screening and relaxations of candidate slabs, 4 runs (at most 96 atoms): from 24 s (1 face) to 2.5 min (13 faces) on 16 vCPUs (AMD EPYC), summing to 3.9 min.", "r²SCAN relaxation in a fixed cell, 4 runs (spin-polarised, cell with vacuum): from 32 s (16 atoms, 81 k-points, 5 steps) to 4.8 min (48 atoms, 25 k-points, 6 steps) on 16 vCPUs (AMD EPYC), summing to 8.4 min.", "r²SCAN single point, 8 runs (spin-polarised): from 17 s (8 atoms, 1,859 k-points) to 8.3 min (48 atoms, 56 k-points, cell with vacuum) on 16 vCPUs (AMD EPYC), summing to 17 min.", "Together these used 7.7 vCPU-hours.", "These runs were for 4 cuts of its faces together."]}}